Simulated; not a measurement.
{"formula": "Ta2Co2GaSb", "space_group": "I-42d", "property": "electric field gradients and quadrupole couplings", "method": {"name": "r²SCAN", "program": "dft", "known_error": "In our tests on 74 crystals, 83 quadrupole couplings of various elements lay typically 10% from the measured ones, and within 25% four times in five, though small ones can be far off."}, "notes": ["The gradients are for atoms at rest. Vzz is the tensor's principal value of largest size. A coupling is the size of eQVzz/h, for the isotope's tabulated quadrupole moment Q (Stone, IAEA, INDC(NDS)-0833, 2021).", "Spin–orbit coupling is left out, which can move the gradients at and beside Ta and Sb. In our tests it moved some heavy elements' by next to nothing, and Bi's in Bi₂Se₃ by over half.", "The remaining notes are on the crystal's structure and ground state.", "In an intermetallic compound, boride, carbide or silicide of a transition metal, the gap in r²SCAN can be too wide as well as too narrow."], "caution": "Some of these results are doubtful; see the notes after them.", "structure": {"cell": {"a": 5.809, "c": 11.577}, "sites": [["Ta", "8c", 0, 0, 0.2428], ["Co", "8d", 0.2501, 0.25, 0.125], ["Ga", "4a", 0, 0, 0], ["Sb", "4b", 0, 0, 0.5]], "relaxed_in": "r²SCAN", "starting_structure": "a calculated one from the Open Quantum Materials Database"}, "values": {"sites": {"Ta": {"Vzz_1e21_V_per_m2": 4.37, "asymmetry": 0.76, "isotope": "181Ta", "quadrupole_coupling_size_MHz": 335, "highest_NQR_line_MHz": 67.4}, "Co": {"Vzz_1e21_V_per_m2": 2.49, "asymmetry": 0.94, "isotope": "59Co", "quadrupole_coupling_size_MHz": 25.3, "highest_NQR_line_MHz": 4.91}, "Ga": {"Vzz_1e21_V_per_m2": -1.64, "asymmetry": 0.0, "isotope": "69Ga", "quadrupole_coupling_size_MHz": 6.77, "highest_NQR_line_MHz": 3.38}, "Sb": {"Vzz_1e21_V_per_m2": 2.82, "asymmetry": 0.0, "Vzz_axis": "along c", "isotope": "121Sb", "quadrupole_coupling_size_MHz": 37.0, "highest_NQR_line_MHz": 11.1}}}, "ground_state": {"method": "r²SCAN", "program": "dft", "energy_above_hull_meV_per_atom": 0, "magnetic_order": "none"}, "notes_on_the_results": {"notes": ["By Löwdin's projections, Sb's p orbital along the axis of Vzz holds 1.22 electrons, and the two across it 1.22 each on average. These counts move charge from anions to cations, so they compare only between sites with like neighbours, and to about 0.03 electron. In our tests an imbalance of under 0.2 electron followed the gradient poorly.", "Where the asymmetry is near 1, Vzz's sign and axis say little."]}, "run_times": {"this_property": ["r²SCAN single point with electric field gradients (12 atoms, 200 k-points): 24 s on 4 vCPUs (AMD EPYC).", "r²SCAN single point (12 atoms, 200 k-points): 35 s on 4 vCPUs (AMD EPYC).", "Together these used 3.9 vCPU-minutes."]}}